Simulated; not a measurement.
{"formula": "BaSnO3", "space_group": "Pm-3m", "property": "the elastic constants, and the bulk, shear and Young's moduli, in a hybrid", "method": {"name": "small strains in a hybrid, starting from the crystal as relaxed in HSEsol", "program": "dft", "run_in": "HSEsol", "as_run": ["The DFT code strained the relaxed crystal in HSEsol. Its stresses are corrected for a coarse k-mesh by runs of r²SCAN."], "in_general": "The crystal is strained slightly along each independent direction, in the hybrid that relaxed it and its own magnetic order. Each cell's atoms are relaxed on a coarse k-mesh, and r²SCAN's change of stress on a fine one corrects for that, except in a magnetic or correlated insulator, or where a strain nearly closes r²SCAN's gap. The moduli are Hill's means at 0 K. The DFT code relaxes the crystal and each strained cell's atoms, and gives the stresses. Our own scripts combine them and fit the constants."}, "notes": ["The DFT code strained the relaxed crystal in HSEsol. Its stresses are corrected for a coarse k-mesh by runs of r²SCAN."], "structure": {"cell": {"a": 4.087}, "sites": [["Ba", "1a", 0, 0, 0], ["Sn", "1b", 0.5, 0.5, 0.5], ["O", "3c", 0, 0.5, 0.5]], "relaxed_in": "HSEsol", "starting_structure": "a measured one from the Crystallography Open Database"}, "values": {"bulk_modulus_in_GPa": 173, "shear_modulus_in_GPa": 108, "Young's_modulus_in_GPa": 269}, "notes_on_the_results": {"notes": ["Elastic constants in GPa (atoms relaxed under strains of about 1%): C₁₁ = 319, C₁₂ = 99.5, C₄₄ = 107.", "A polycrystal, by Hill's mean: bulk modulus 173 GPa, shear modulus 108 GPa, Young's modulus 269 GPa, Poisson's ratio 0.24.", "Held at the hybrid's lattice and not its own, and with its atoms relaxed, r²SCAN gives a bulk modulus of 184 GPa and a shear modulus of 112 GPa."]}, "run_times": {"this_calculation": ["r²SCAN relaxation in a fixed cell for the elastic constants, 3 runs (5 atoms, 256 k-points, 1 step): 3 to 8 s each on 4 vCPUs, summing to 15 s.", "HSEsol relaxation in a fixed cell for the elastic constants, 2 runs (5 atoms, 5×5×5 k-mesh, 1 step): 9 to 12 s each on 16 vCPUs (AMD EPYC).", "r²SCAN single point for the elastic constants, 4 runs (5 atoms): from 2 s (5×5×5 k-mesh) to 2 s (256 k-points) on 4 vCPUs (AMD EPYC), summing to 8 s.", "Together these used 7.1 vCPU-minutes."]}}